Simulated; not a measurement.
{"material": "Be₄B on c-BN(001)", "family": "contacts to nitride semiconductors", "design": {"semiconductor": "c-BN", "face": "(001)", "contact": "Be4B"}, "name": "Be₄B on c-BN(001)", "semiconductor": "c-BN", "semiconductor_face": "(001)", "contact": "Be4B", "contact_structure": "relaxed from COD 1511458", "contact_space_group": "P4/nmm", "spin": "none, so any magnetic order is left out", "terminating_element": null, "segregated_element": null, "method": "Periodic cells of alternating semiconductor and contact, each with two interfaces and its own orientation of the contact, which takes the strain. The learned potential PET-MAD chose each cell's endings and arrangement. Our DFT code then relaxed all but the semiconductor's middle in r²SCAN (PAW, 480 eV). A barrier joins r²SCAN's Fermi level to the bulk's HSE06 band edges through the electrostatic potential in that middle, with spin–orbit coupling in the valence edge. It and the interface energy are means of the cell's two interfaces. The interface energy is against the bulk semiconductor and the strained contact, whose strain energy is the learned potential's, at the chemical potentials given, which are in the middle of any range that is left free, and against the pure element for any added atoms. That with no reservoir has each cell at the potentials that favour it least, of those that the two crystals allow. A relaxation has settled once its forces are under 0.12 eV/Å and the next step promises under 0.03 eV, or once they are under 0.35 eV/Å and two steps have gained under 0.03 eV.", "check_against_measurements": {"summary": "This method failed its comparison with measurements on such contacts. Against published electron barriers of 13 contacts on GaN and AlN, it was 1.16 eV off (root mean square), though studies of n-type and p-type layers differ by more than that among themselves. Within one study, the difference between two contacts was 1.00 eV off, which is worse than the 0.42 eV of predicting none. AlGaN₂, BN, most compounds and interface energies are unchecked. That comparison came before the search was made to favour stoichiometric faces, and a rerun of most of its cases was still worse than predicting none. The calculated gaps of GaN and AlN are 3.15 and 5.61 eV, against a measured 3.43 (Liu et al., MRS Proceedings) and 6.02 (Physical Review B 82, 075208, 2010). So these values are this method's, and aren't known to be a real contact's.", "properties": {}}, "notes": ["every interface is clean and at 0 K; the search lets the outer 3 to 4 Å of each crystal mix, which for a reactive metal can take up most or all of the contact, as that may be only 11 Å thick", "the search is short and can miss the lowest arrangement, and the barriers have no image lowering or band bending", "the k-mesh is shifted to leave out the zone's centre, so states at a band's very edge aren't sampled; a negative barrier means that the Fermi level lies in the band, and its size is rough", "VASP supplied the band edges' small steps from the k-mesh to the true extrema, and the spin–orbit shift", "in choosing the cells, any more or less N than a stoichiometric face has was priced at whichever end of the semiconductor's range of chemical potentials favours it least"], "caution": "Some of these results are doubtful; see the notes after them.", "electron_barrier_eV": 2.76, "hole_barrier_eV": 3.02, "hse06_band_gap_eV": 5.78, "interface_energy_J_per_m2": 3.42, "interface_energy_with_no_reservoir_J_per_m2": 3.44, "values_are": "means over the cells", "cells_without_a_result": 0, "barrier_standard_error_eV": 0.43, "barrier_standard_error_is": "from the difference between a cell's two interfaces", "chemical_potentials_against_the_elements_eV": {"B": -0.04, "N": -2.6, "Be": -0.01}, "cells": [{"contact_face": "(001)", "contact_strains_percent": [-3.5, -3.5], "area_angstrom2": 52.2, "formula": "B99Be109N76", "electron_barrier_eV": 2.76, "hole_barrier_eV": 3.02, "interface_energy_J_per_m2": 3.42, "rough_electron_barriers_at_the_semiconductors_upper_and_lower_faces_from_the_field_in_its_middle_eV": [2.33, 3.19], "k_mesh": [4, 4, 1], "largest_force_eV_per_angstrom": 0.335, "relaxation_settled": true, "thickest_mixed_layer_angstrom": 1.6, "contact_atoms": 134, "contact_atoms_over_3.6_angstrom_from_the_semiconductors": 87, "structure_from_the_learned_potential": {"lattice_angstrom": [[5.11, 5.11, 0.0], [-5.11, 5.11, 0.0], [-0.257, 1.12, 37.101]], "species": ["Be", "Be", "Be", "Be", "Be", "Be", "Be", "Be", "Be", "Be", "B", "B", "B", "B", "B", "Be", "Be", "Be", "Be", "Be", "Be", "Be", "Be", "Be", "N", "B", "N", "N", "N", "N", "B", "B", "B", "B", "B", "B", "B", "B", "N", "N", "N", "N", "N", "N", "N", "N", "B", "B", "B", "B", "B", "B", "B", "B", "N", "N", "N", "N", "N", "N", "N", "N", "B", "B", "B", "B", "B", "B", "B", "B", "N", "N", "N", "N", "N", "N", "N", "N", "B", "B", "B", "B", "B", "B", "B", "B", "N", "N", "N", "N", "N", "N", "N", "N", "B", "B", "B", "B", "B", "B", "B", "B", "N", "N", "N", "N", "N", "N", "N", "N", "B", "B", "B", "B", "B", "B", "B", "B", "N", "N", "N", "N", "N", "N", "N", "N", "B", "B", "B", "B", "B", "B", "B", "B", "N", "N", "N", "N", "N", "N", "N", "N", "B", "B", "B", "B", "B", "B", "B", "B", "N", "N", "N", "N", "N", "N", "N", "N", "B", "B", "B", "B", "B", "B", "B", "B", "N", "N", "N", "N", "N", "N", "N", "Be", "Be", "Be", "Be", "Be", "Be", "Be", "Be", "Be", "Be", "B", "Be", "Be", "Be", "Be", "Be", "Be", "Be", "Be", "Be", "Be", "B", "B", "B", "B", "B", "Be", "Be", "Be", "Be", "Be", "Be", "Be", "Be", "Be", "Be", "B", "B", "B", "B", "B", "Be", "Be", "Be", "Be", "Be", "Be", "Be", "Be", "Be", "Be", "Be", "Be", "Be", "Be", "Be", "Be", "Be", "Be", "Be", "Be", "Be", "Be", "Be", "Be", "Be", "Be", "Be", "Be", "Be", "Be", "B", "B", "B", "B", "B", "Be", "Be", "Be", "Be", "Be", "Be", "Be", "Be", "Be", "Be", "B", "B", "B", "B", "B", "Be", "Be", "Be", "Be", "Be", "Be", "Be", "Be", "Be", "Be", "Be", "Be", "Be", "Be", "Be", "Be", "Be", "Be", "Be", "Be"], "cartesian_positions_angstrom": [[1.834, 8.321, -11.694], [-4.285, 5.252, -11.632], [-0.177, 2.263, -11.597], [0.796, 5.298, -11.577], [-1.239, 4.286, -11.568], [3.901, 4.303, -11.532], [2.922, 6.306, -11.535], [1.826, 3.311, -11.482], [-2.287, 6.35, -11.278], [-0.222, 7.39, -11.225], [-2.796, 4.674, -10.753], [1.396, 6.787, -10.754], [-0.602, 0.737, -10.65], [0.241, 3.817, -10.631], [-1.803, 7.974, -10.497], [1.872, 8.187, -9.662], [-3.985, 5.599, -9.629], [0.705, 5.509, -9.55], [4.08, 4.224, -9.469], [-0.171, 2.362, -9.471], [-1.469, 4.207, -9.366], [1.681, 3.497, -9.311], [3.148, 6.239, -9.235], [-1.501, 6.977, -8.734], [-1.991, 2.664, -8.591], [1.319, 1.933, -8.226], [-1.262, 5.308, -8.183], [1.326, 4.99, -8.181], [3.803, 5.095, -8.127], [-3.839, 5.435, -8.019], [0.013, 5.106, -7.334], [2.552, 5.065, -7.296], [-0.043, 0.055, -7.256], [-2.526, 5.189, -7.255], [-2.411, 2.592, -7.2], [-2.408, 7.614, -7.1], [-0.429, 7.654, -7.08], [0.266, 2.484, -7.058], [-2.561, 3.838, -6.391], [2.558, 6.422, -6.388], [-0.016, 8.93, -6.377], [-0.008, 3.794, -6.371], [0.016, 6.401, -6.352], [2.554, 3.832, -6.295], [-0.042, 1.275, -6.251], [-2.519, 6.356, -6.206], [1.263, 8.924, -5.448], [1.284, 6.414, -5.452], [-1.267, 3.823, -5.426], [1.293, 3.836, -5.408], [-1.289, 1.29, -5.389], [3.812, 3.846, -5.392], [-1.265, 6.365, -5.361], [-3.816, 6.376, -5.36], [1.277, 5.122, -4.542], [1.282, 7.664, -4.536], [-1.293, 2.561, -4.516], [-3.837, 5.086, -4.521], [3.826, 5.116, -4.514], [-1.256, 5.087, -4.512], [1.276, 2.559, -4.499], [-1.267, 7.666, -4.5], [5.109, 5.106, -3.602], [-0.004, 2.56, -3.601], [-2.56, 2.561, -3.606], [-2.55, 5.1, -3.604], [2.558, 2.56, -3.596], [2.551, 5.11, -3.61], [0.012, 5.106, -3.605], [0.009, 7.67, -3.607], [0.0, 1.278, -2.71], [0.0, 3.832, -2.71], [-2.555, 3.832, -2.71], [-2.555, 6.387, -2.71], [2.555, 3.832, -2.71], [2.555, 6.387, -2.71], [0.0, 6.387, -2.71], [0.0, 8.942, -2.71], [-3.832, 3.832, -1.807], [1.278, 1.278, -1.807], [3.832, 6.387, -1.807], [-1.278, 3.832, -1.807], [-1.278, 6.387, -1.807], [3.832, 3.832, -1.807], [1.278, 3.832, -1.807], [1.278, 6.387, -1.807], [-3.832, 5.11, -0.903], [1.278, 2.555, -0.903], [-1.278, 2.555, -0.903], [-1.278, 5.11, -0.903], [-1.278, 7.665, -0.903], [3.832, 5.11, -0.903], [1.278, 5.11, -0.903], [1.278, 7.665, -0.903], [-2.555, 2.555, 0.0], [-2.555, 5.11, 0.0], [5.11, 5.11, 0.0], [0.0, 2.555, 0.0], [0.0, 5.11, 0.0], [0.0, 7.665, 0.0], [2.555, 2.555, 0.0], [2.555, 5.11, 0.0], [-2.555, 3.832, 0.903], [-2.555, 6.387, 0.903], [0.0, 1.278, 0.903], [0.0, 3.832, 0.903], [0.0, 6.387, 0.903], [0.0, 8.942, 0.903], [2.555, 3.832, 0.903], [2.555, 6.387, 0.903], [3.832, 6.387, 1.807], [-1.278, 3.832, 1.807], [-3.832, 3.832, 1.807], [1.278, 1.278, 1.807], [1.278, 3.832, 1.807], [1.278, 6.387, 1.807], [-1.278, 6.387, 1.807], [3.832, 3.832, 1.807], [-1.278, 2.555, 2.71], [-1.278, 5.11, 2.71], [-3.832, 5.11, 2.71], [1.278, 2.555, 2.71], [1.278, 5.11, 2.71], [1.278, 7.665, 2.71], [-1.278, 7.665, 2.71], [3.832, 5.11, 2.71], [5.11, 5.1, 3.595], [0.001, 2.557, 3.602], [2.558, 7.664, 3.599], [-2.554, 5.108, 3.605], [2.553, 2.556, 3.6], [2.554, 5.109, 3.599], [0.002, 5.12, 3.6], [0.001, 7.669, 3.591], [0.002, 3.844, 4.508], [0.003, 1.262, 4.497], [0.001, 6.406, 4.5], [-2.56, 6.39, 4.516], [-2.547, 3.83, 4.518], [-0.004, 8.93, 4.503], [2.557, 6.384, 4.511], [2.552, 3.834, 4.518], [3.84, 6.372, 5.38], [1.285, 8.916, 5.385], [-3.84, 6.371, 5.388], [-1.28, 6.419, 5.384], [-1.264, 3.841, 5.395], [1.284, 6.421, 5.385], [1.272, 3.845, 5.402], [-1.287, 8.922, 5.394], [-1.244, 2.536, 6.296], [-3.841, 5.104, 6.315], [1.254, 2.543, 6.309], [3.84, 5.11, 6.323], [-1.256, 5.126, 6.313], [1.264, 5.125, 6.328], [1.294, 7.672, 6.32], [-1.294, 7.675, 6.321], [-0.0, 9.958, 7.027], [0.002, 5.428, 7.044], [0.001, 2.514, 7.094], [-0.003, 7.661, 7.229], [-2.492, 2.536, 7.243], [-2.533, 5.109, 7.271], [2.511, 2.543, 7.274], [2.526, 5.106, 7.308], [-2.374, 3.822, 8.064], [0.004, 6.415, 8.116], [2.4, 3.813, 8.131], [-2.647, 6.359, 8.136], [2.644, 6.373, 8.139], [-0.001, 9.049, 8.167], [-0.008, 2.438, 8.543], [1.463, 8.756, 8.935], [3.66, 3.836, 9.085], [-1.316, 6.246, 9.12], [-1.145, 3.642, 9.139], [-1.184, 1.341, 9.153], [1.213, 1.408, 9.188], [1.323, 6.416, 9.209], [1.138, 3.584, 9.227], [0.132, 9.748, 9.944], [-0.051, 4.916, 10.354], [1.088, 8.045, 10.561], [3.695, 5.306, 11.244], [-0.688, 8.259, 11.262], [2.73, 7.419, 11.27], [2.334, 2.409, 11.271], [1.644, 4.478, 11.303], [-3.338, 4.47, 11.316], [0.586, 1.175, 11.34], [-0.211, 3.227, 11.366], [0.701, 6.414, 11.382], [-1.446, 5.785, 11.415], [1.099, 7.98, 12.304], [0.044, 4.908, 12.327], [-0.942, 1.799, 12.337], [3.075, 3.867, 12.374], [-2.997, 5.915, 12.398], [-0.479, 8.496, 13.481], [-1.494, 5.388, 13.515], [2.639, 7.43, 13.486], [1.58, 4.368, 13.501], [0.576, 1.322, 13.498], [-2.487, 7.444, 13.488], [-3.531, 4.385, 13.506], [0.563, 6.425, 13.516], [-0.465, 3.36, 13.513], [3.622, 5.397, 13.471], [-0.963, 6.935, 14.708], [-1.986, 3.864, 14.701], [2.098, 5.913, 14.695], [1.073, 2.847, 14.718], [0.053, 9.999, 14.695], [-0.45, 8.467, 15.633], [-1.473, 5.399, 15.644], [2.605, 7.446, 15.632], [1.59, 4.383, 15.639], [0.564, 1.31, 15.64], [-2.502, 7.442, 15.636], [-3.521, 4.382, 15.637], [0.568, 6.421, 15.643], [-0.461, 3.352, 15.647], [3.631, 5.403, 15.63], [-0.965, 6.939, 16.927], [-1.99, 3.865, 16.932], [2.103, 5.916, 16.931], [1.076, 2.847, 16.926], [0.053, 9.998, 16.929], [3.122, 3.87, 17.17], [-3.012, 5.907, 17.169], [1.08, 7.957, 17.171], [0.054, 4.891, 17.172], [-0.971, 1.821, 17.172], [-2.5, 7.443, 18.454], [-3.521, 4.376, 18.466], [0.568, 6.424, 18.462], [-0.454, 3.354, 18.458], [3.634, 5.401, 18.461], [-0.455, 8.465, 18.458], [-1.479, 5.401, 18.462], [2.61, 7.444, 18.466], [1.587, 4.377, 18.458], [0.565, 1.312, 18.461], [3.122, 3.867, 19.41], [-3.012, 5.909, 19.416], [1.079, 7.955, 19.42], [0.055, 4.888, 19.413], [-0.965, 1.823, 19.419], [-0.455, 8.465, 20.583], [-1.48, 5.401, 20.594], [2.613, 7.445, 20.597], [1.59, 4.38, 20.587], [0.565, 1.312, 20.599], [-2.501, 7.445, 20.582], [-3.522, 4.378, 20.606], [0.566, 6.421, 20.595], [-0.456, 3.359, 20.592], [3.636, 5.399, 20.588], [-0.968, 6.93, 21.749], [-1.99, 3.867, 21.79], [2.1, 5.907, 21.768], [1.079, 2.846, 21.767], [0.055, 9.997, 21.78], [-0.465, 8.451, 22.696], [-1.485, 5.422, 22.728], [2.603, 7.433, 22.722], [1.592, 4.379, 22.708], [0.586, 1.31, 22.746], [-2.495, 7.445, 22.701], [-3.534, 4.363, 22.762], [0.558, 6.433, 22.735], [-0.44, 3.359, 22.72], [3.625, 5.392, 22.707], [-0.995, 6.974, 24.035], [-1.96, 3.856, 23.974], [2.106, 5.897, 24.018], [1.113, 2.865, 24.018], [0.004, 9.964, 23.997], [3.128, 3.838, 24.308], [-2.98, 5.956, 24.261], [1.018, 7.93, 24.257], [0.06, 4.903, 24.251], [-0.96, 1.823, 24.245]]}, "structure_relaxed_in_r2scan": {"lattice_angstrom": [[5.11, 5.11, 0.0], [-5.11, 5.11, 0.0], [-0.22, 1.113, 37.279]], "species": ["Be", "Be", "Be", "Be", "Be", "Be", "Be", "Be", "Be", "Be", "B", "B", "B", "B", "B", "Be", "Be", "Be", "Be", "Be", "Be", "Be", "Be", "Be", "N", "B", "N", "N", "N", "N", "B", "B", "B", "B", "B", "B", "B", "B", "N", "N", "N", "N", "N", "N", "N", "N", "B", "B", "B", "B", "B", "B", "B", "B", "N", "N", "N", "N", "N", "N", "N", "N", "B", "B", "B", "B", "B", "B", "B", "B", "N", "N", "N", "N", "N", "N", "N", "N", "B", "B", "B", "B", "B", "B", "B", "B", "N", "N", "N", "N", "N", "N", "N", "N", "B", "B", "B", "B", "B", "B", "B", "B", "N", "N", "N", "N", "N", "N", "N", "N", "B", "B", "B", "B", "B", "B", "B", "B", "N", "N", "N", "N", "N", "N", "N", "N", "B", "B", "B", "B", "B", "B", "B", "B", "N", "N", "N", "N", "N", "N", "N", "N", "B", "B", "B", "B", "B", "B", "B", "B", "N", "N", "N", "N", "N", "N", "N", "N", "B", "B", "B", "B", "B", "B", "B", "B", "N", "N", "N", "N", "N", "N", "N", "Be", "Be", "Be", "Be", "Be", "Be", "Be", "Be", "Be", "Be", "B", "Be", "Be", "Be", "Be", "Be", "Be", "Be", "Be", "Be", "Be", "B", "B", "B", "B", "B", "Be", "Be", "Be", "Be", "Be", "Be", "Be", "Be", "Be", "Be", "B", "B", "B", "B", "B", "Be", "Be", "Be", "Be", "Be", "Be", "Be", "Be", "Be", "Be", "Be", "Be", "Be", "Be", "Be", "Be", "Be", "Be", "Be", "Be", "Be", "Be", "Be", "Be", "Be", "Be", "Be", "Be", "Be", "Be", "B", "B", "B", "B", "B", "Be", "Be", "Be", "Be", "Be", "Be", "Be", "Be", "Be", "Be", "B", "B", "B", "B", "B", "Be", "Be", "Be", "Be", "Be", "Be", "Be", "Be", "Be", "Be", "Be", "Be", "Be", "Be", "Be", "Be", "Be", "Be", "Be", "Be"], "cartesian_positions_angstrom": [[1.786, 8.321, -11.695], [-4.308, 5.252, -11.647], [-0.199, 2.268, -11.63], [0.758, 5.301, -11.585], [-1.252, 4.293, -11.58], [3.888, 4.29, -11.514], [2.898, 6.284, -11.521], [1.797, 3.314, -11.488], [-2.296, 6.338, -11.333], [-0.281, 7.356, -11.423], [-2.81, 4.666, -10.77], [1.335, 6.806, -10.797], [-0.609, 0.746, -10.642], [0.218, 3.822, -10.625], [-1.821, 7.94, -10.503], [1.852, 8.129, -9.611], [-3.981, 5.557, -9.643], [0.741, 5.56, -9.552], [4.112, 4.123, -9.391], [-0.175, 2.362, -9.452], [-1.469, 4.211, -9.381], [1.631, 3.524, -9.306], [3.264, 6.215, -9.216], [-1.471, 7.021, -8.686], [-1.94, 2.655, -8.605], [1.314, 1.947, -8.222], [-1.27, 5.326, -8.2], [1.323, 4.958, -8.191], [3.806, 5.093, -8.118], [-3.837, 5.439, -8.046], [0.008, 5.12, -7.355], [2.55, 5.055, -7.304], [-0.041, 0.054, -7.266], [-2.526, 5.2, -7.272], [-2.423, 2.595, -7.23], [-2.506, 7.62, -7.092], [-0.299, 7.68, -7.199], [0.282, 2.501, -7.046], [-2.555, 3.845, -6.397], [2.552, 6.422, -6.395], [-0.011, 8.947, -6.363], [-0.002, 3.815, -6.37], [0.01, 6.402, -6.363], [2.548, 3.823, -6.288], [-0.038, 1.278, -6.259], [-2.523, 6.368, -6.213], [1.268, 8.938, -5.463], [1.273, 6.42, -5.476], [-1.265, 3.82, -5.44], [1.286, 3.841, -5.409], [-1.295, 1.291, -5.412], [3.827, 3.85, -5.414], [-1.254, 6.373, -5.393], [-3.816, 6.37, -5.366], [1.275, 5.128, -4.539], [1.284, 7.674, -4.542], [-1.289, 2.557, -4.512], [-3.831, 5.094, -4.51], [3.826, 5.123, -4.509], [-1.26, 5.092, -4.519], [1.284, 2.556, -4.493], [-1.255, 7.671, -4.503], [5.111, 5.105, -3.611], [0.003, 2.559, -3.61], [-2.562, 2.561, -3.62], [-2.546, 5.098, -3.613], [2.569, 2.558, -3.606], [2.55, 5.113, -3.62], [0.007, 5.108, -3.619], [0.013, 7.669, -3.618], [0.0, 1.278, -2.71], [0.0, 3.832, -2.71], [-2.555, 3.832, -2.71], [-2.555, 6.387, -2.71], [2.555, 3.832, -2.71], [2.555, 6.387, -2.71], [0.0, 6.387, -2.71], [0.0, 8.942, -2.71], [-3.832, 3.832, -1.807], [1.278, 1.278, -1.807], [3.832, 6.387, -1.807], [-1.278, 3.832, -1.807], [-1.278, 6.387, -1.807], [3.832, 3.832, -1.807], [1.278, 3.832, -1.807], [1.278, 6.387, -1.807], [-3.832, 5.11, -0.903], [1.278, 2.555, -0.903], [-1.278, 2.555, -0.903], [-1.278, 5.11, -0.903], [-1.278, 7.665, -0.903], [3.832, 5.11, -0.903], [1.278, 5.11, -0.903], [1.278, 7.665, -0.903], [-2.555, 2.555, 0.0], [-2.555, 5.11, 0.0], [5.11, 5.11, 0.0], [0.0, 2.555, 0.0], [0.0, 5.11, 0.0], [0.0, 7.665, 0.0], [2.555, 2.555, 0.0], [2.555, 5.11, 0.0], [-2.555, 3.832, 0.903], [-2.555, 6.387, 0.903], [0.0, 1.278, 0.903], [0.0, 3.832, 0.903], [0.0, 6.387, 0.903], [0.0, 8.942, 0.903], [2.555, 3.832, 0.903], [2.555, 6.387, 0.903], [3.832, 6.387, 1.807], [-1.278, 3.832, 1.807], [-3.832, 3.832, 1.807], [1.278, 1.278, 1.807], [1.278, 3.832, 1.807], [1.278, 6.387, 1.807], [-1.278, 6.387, 1.807], [3.832, 3.832, 1.807], [-1.278, 2.555, 2.71], [-1.278, 5.11, 2.71], [-3.832, 5.11, 2.71], [1.278, 2.555, 2.71], [1.278, 5.11, 2.71], [1.278, 7.665, 2.71], [-1.278, 7.665, 2.71], [3.832, 5.11, 2.71], [5.11, 5.1, 3.61], [0.001, 2.554, 3.604], [2.559, 7.669, 3.61], [-2.553, 5.108, 3.613], [2.55, 2.56, 3.609], [2.552, 5.111, 3.614], [0.001, 5.12, 3.608], [0.0, 7.667, 3.605], [-0.002, 3.839, 4.503], [0.004, 1.269, 4.503], [-0.001, 6.401, 4.513], [-2.559, 6.392, 4.515], [-2.543, 3.834, 4.525], [-0.002, 8.93, 4.516], [2.558, 6.39, 4.52], [2.543, 3.834, 4.525], [3.844, 6.374, 5.407], [1.291, 8.915, 5.416], [-3.84, 6.379, 5.412], [-1.288, 6.422, 5.417], [-1.257, 3.844, 5.419], [1.284, 6.42, 5.42], [1.257, 3.847, 5.422], [-1.296, 8.92, 5.421], [-1.244, 2.539, 6.304], [-3.842, 5.106, 6.326], [1.256, 2.552, 6.316], [3.839, 5.108, 6.335], [-1.258, 5.128, 6.328], [1.264, 5.121, 6.344], [1.29, 7.675, 6.336], [-1.295, 7.677, 6.339], [-0.002, 9.95, 7.055], [0.001, 5.438, 7.074], [0.002, 2.508, 7.125], [-0.008, 7.675, 7.264], [-2.492, 2.531, 7.27], [-2.531, 5.108, 7.307], [2.506, 2.537, 7.304], [2.526, 5.107, 7.346], [-2.38, 3.817, 8.082], [-0.003, 6.422, 8.126], [2.41, 3.812, 8.147], [-2.631, 6.359, 8.148], [2.637, 6.381, 8.151], [-0.002, 9.034, 8.17], [-0.01, 2.42, 8.543], [1.469, 8.786, 8.989], [3.656, 3.818, 9.143], [-1.314, 6.292, 9.167], [-1.182, 3.624, 9.204], [-1.23, 1.36, 9.222], [1.237, 1.41, 9.221], [1.317, 6.425, 9.21], [1.172, 3.547, 9.263], [0.103, 9.827, 9.93], [-0.011, 4.911, 10.342], [1.08, 8.015, 10.58], [3.683, 5.325, 11.243], [-0.653, 8.334, 11.265], [2.744, 7.447, 11.278], [2.431, 2.376, 11.244], [1.63, 4.444, 11.352], [-3.426, 4.472, 11.328], [0.609, 1.232, 11.355], [-0.342, 3.276, 11.38], [0.65, 6.417, 11.396], [-1.479, 5.615, 11.393], [1.097, 7.96, 12.305], [0.05, 4.898, 12.334], [-0.926, 1.798, 12.346], [3.087, 3.859, 12.356], [-2.99, 5.908, 12.39], [-0.49, 8.485, 13.501], [-1.485, 5.385, 13.52], [2.66, 7.41, 13.494], [1.596, 4.366, 13.516], [0.597, 1.311, 13.522], [-2.493, 7.438, 13.488], [-3.518, 4.395, 13.52], [0.58, 6.413, 13.514], [-0.455, 3.346, 13.515], [3.632, 5.387, 13.473], [-0.958, 6.932, 14.708], [-1.986, 3.854, 14.713], [2.107, 5.902, 14.711], [1.084, 2.837, 14.719], [0.058, 9.994, 14.703], [-0.446, 8.46, 15.659], [-1.474, 5.394, 15.659], [2.607, 7.439, 15.658], [1.595, 4.368, 15.662], [0.565, 1.302, 15.666], [-2.495, 7.434, 15.666], [-3.521, 4.367, 15.662], [0.571, 6.416, 15.656], [-0.453, 3.344, 15.667], [3.642, 5.396, 15.662], [-0.96, 6.925, 16.973], [-1.988, 3.857, 16.972], [2.099, 5.907, 16.97], [1.082, 2.841, 16.978], [0.062, 9.988, 16.982], [3.13, 3.859, 17.22], [-3.008, 5.901, 17.213], [1.083, 7.946, 17.211], [0.056, 4.882, 17.216], [-0.96, 1.817, 17.218], [-2.496, 7.433, 18.532], [-3.525, 4.371, 18.541], [0.572, 6.416, 18.537], [-0.449, 3.348, 18.537], [3.638, 5.392, 18.535], [-0.447, 8.458, 18.536], [-1.475, 5.392, 18.544], [2.613, 7.439, 18.536], [1.59, 4.372, 18.533], [0.573, 1.302, 18.539], [3.125, 3.859, 19.494], [-3.007, 5.902, 19.509], [1.084, 7.947, 19.509], [0.057, 4.881, 19.502], [-0.962, 1.814, 19.498], [-0.45, 8.457, 20.673], [-1.476, 5.389, 20.682], [2.616, 7.434, 20.674], [1.592, 4.376, 20.667], [0.572, 1.303, 20.682], [-2.499, 7.437, 20.667], [-3.517, 4.365, 20.687], [0.576, 6.415, 20.674], [-0.451, 3.348, 20.677], [3.637, 5.394, 20.663], [-0.965, 6.925, 21.854], [-1.981, 3.857, 21.882], [2.102, 5.904, 21.828], [1.081, 2.839, 21.854], [0.061, 9.992, 21.864], [-0.461, 8.455, 22.8], [-1.471, 5.405, 22.826], [2.608, 7.417, 22.811], [1.62, 4.374, 22.802], [0.571, 1.308, 22.834], [-2.494, 7.453, 22.799], [-3.524, 4.358, 22.852], [0.575, 6.413, 22.831], [-0.432, 3.357, 22.821], [3.621, 5.386, 22.791], [-0.982, 6.961, 24.139], [-1.963, 3.846, 24.101], [2.124, 5.89, 24.167], [1.118, 2.862, 24.138], [0.007, 9.967, 24.114], [3.116, 3.845, 24.419], [-2.968, 5.932, 24.418], [1.054, 7.918, 24.402], [0.073, 4.895, 24.384], [-0.962, 1.805, 24.395]]}}], "notes_on_the_results": {"notes": ["in its cell the two crystals have mixed, so the interface isn't abrupt: the barrier there is that of the mixed layer found, and not of the contact's own crystal and face, and the interface energy includes the heat of that reaction, as far as this thin cell and short search let it go"]}, "run_times": ["structure search with the learned potential PET-MAD (284 atoms): 2,962 s on 16 vCPUs (AMD EPYC).", "r²SCAN relaxation in our DFT code (284 atoms): 519 s on 16 vCPUs (Intel Xeon).", "r²SCAN single point in our DFT code (284 atoms): 820 s on 16 vCPUs (AMD EPYC)."]}